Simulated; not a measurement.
{"formula": "GeSe2", "space_group": "P2_1/c", "property": "point defect", "of": {"defect": "Se on Ge's site", "site": ["Ge", "4e", 0.1592, 0.5005, 0.2994]}, "method": {"name": "HSE06 supercell at one k-point, with the atoms relaxed from where r²SCAN+rVV10 left them after a search in PBEsol, and corrected for its size, with r²SCAN+rVV10's changes of energy in a larger supercell of 192 atoms", "program": "VASP 6.6.1, with our DFT code for the band gap and the permittivities, and pydefect 0.10.1 for the correction", "known_error": "This sort of defect wasn't checked systematically, but donors' levels deeper than 0.1 eV were 0.3 eV from measured ones on average, and anion vacancies' 0.5 eV; those tests had no larger supercell and no relaxation in the hybrid."}, "notes": ["Only the nearest neighbours are listed, so longer bonds may be left out. An element's sites are numbered in the order in which the structure lists them.", "The remaining notes are on the crystal's structure and ground state.", "A real form can lie above another if it is made at high pressure or temperature. DFT can also misrank two forms, as r²SCAN puts rutile above anatase, and hcp Co above bcc.", "The gap in r²SCAN+rVV10 is typically 20 to 30% too narrow, by our tests."], "caution": "Some of these results are doubtful; see the notes after them.", "values": {"host_band_gap_eV": 2.52, "stable_charges": [2, 0, -2], "further_charges_may_be_stable": true, "transition_levels": [{"charges": "+2/0", "above_valence_band_eV": 0.69, "below_conduction_band_eV": 1.82}, {"charges": "0/-2", "above_valence_band_eV": 1.95, "below_conduction_band_eV": 0.56}]}, "structure": {"cell": {"a": 7.035, "b": 16.937, "c": 11.844, "beta": 90.84}, "sites": [["Ge", "4e", 0.1708, 0.1492, 0.2772], ["Ge", "4e", 0.1592, 0.5005, 0.2994], ["Ge", "4e", 0.342, 0.1537, 0.7216], ["Ge", "4e", 0.326, 0.6903, 0.2269], ["Se", "4e", 0.0824, 0.6605, 0.0948], ["Se", "4e", 0.1585, 0.2449, 0.1334], ["Se", "4e", 0.174, 0.0223, 0.1927], ["Se", "4e", 0.2296, 0.116, 0.9019], ["Se", "4e", 0.2774, 0.0358, 0.6195], ["Se", "4e", 0.326, 0.6775, 0.791], ["Se", "4e", 0.3278, 0.6071, 0.3863], ["Se", "4e", 0.4259, 0.1705, 0.4034]], "relaxed_in": "r²SCAN+rVV10", "starting_structure": "a calculated one from the Materials Project"}, "ground_state": {"method": "r²SCAN+rVV10", "program": "our DFT code", "energy_above_hull_meV_per_atom": 9, "magnetic_order": "none"}, "notes_on_the_results": {"notes": ["Charges from +2 to −2 were calculated, in a supercell of 96 atoms whose images lie 13.7 Å apart. There, at one mean-value k-point, away from Γ, VASP relaxed 76 defect structures with PBEsol, and then, with r²SCAN+rVV10, the best at each charge that the defect held. A relaxation stops, often at its first step in the second functional, once it is predicted to gain under 4 meV more in the first or 8 meV in the second, and that gain is counted. One that runs out of steps may have up to 50 meV left. The size correction (after Kumagai and Oba) uses a static permittivity of 5.4 to 9.5 by axis. Each of three sites of Ge had its own search through the charges. The numbers here are for the site Ge2, on which the defect costs least in r²SCAN+rVV10, to within 0.05 eV, at a charge of 0. Of the four sites that Ge has, only three were calculated.", "VASP then relaxed the perfect cell and five of the defect's structures in HSE06, on the same lattice but without dispersion forces. The perfect cell's atoms moved by up to 0.03 Å, which gained 0.13 eV, and the defect's structures were given the same moves beforehand. The valence-band top is the perfect cell's highest level, moved by r²SCAN's step from its k-point to the true top. The gap of 2.52 eV is HSE06's by our DFT code on r²SCAN's structure, plus the 0.08 eV by which relaxing widened it at the cell's k-point.", "With r²SCAN+rVV10, VASP also relaxed the states that are stable or nearly so in a larger supercell, of 192 atoms whose images lie 18.3 Å apart, and corrected them likewise. That changed their energies by −0.11 eV at +2, −0.03 eV at +1, −0.01 eV at 0, −0.02 eV at −1 and −0.04 eV at −2. HSE06 wasn't run in that cell, and its energies at those charges are given the same changes.", "As the Fermi level rises through the gap, the defect's charge goes from +2 to 0, then −2. (+2/0) lies 0.69 eV above the valence-band top and 1.82 eV below the conduction-band bottom. It takes more than one electron at once (negative U), and there the charge +1 lies 0.13 eV higher. (0/−2) lies 1.95 eV above the valence-band top and 0.56 eV below the conduction-band bottom. It takes more than one electron at once, but there the charge −1 lies 0.03 eV higher, so near that a negative U isn't shown.", "Counting from the valence-band top, the study from r²SCAN+rVV10's energies, in HSE06's gap of 2.44 eV on r²SCAN's structure, has (+2/0) at 0.48 eV; (0/−2) at 1.79 eV.", "At a charge of +2, it has 3 Se at 2.38 Å, where Ge had 4 Se at 2.36 Å (of which 1 Se is now 3.48 Å away), and one Se atom has moved 1.0 Å away from the defect's site. At a charge of 0, it has 4 Se at 2.40 to 2.58 Å, where Ge had 4 Se at 2.36 Å, and lies 0.4 Å off the site. At a charge of −2, it has 3 Se at 2.34 to 2.68 Å, where Ge had 4 Se at 2.36 Å (of which 1 Se is now 3.73 Å away), and lies 0.9 Å off the site.", "The defect's own relaxation in HSE06 gained 0.03 eV at +2, 0.04 eV at +1, 0.03 eV at 0, 0.04 eV at −1 and 0.04 eV at −2.", "The following capture's numbers are only for information, and aren't settled, since one of its two states isn't counted as stable. At a charge of +2 the defect can capture an electron from the conduction-band bottom, which frees 1.69 eV. The atoms then move, by 10.0 amu^½ Å in mass-weighted distance, and give 0.67 eV to phonons, so the emission peaks at 1.01 eV. Of that relaxation, 0.04 eV is the correction for the cell's size, mostly for the ions' polarisation beyond it. The motion and its forces are only those within the cell. By the forces that set off that motion, the phonons' mean energy is 19 meV, and so the Huang–Rhys factor is 35. That makes the band 0.27 eV wide at half its height in the cold, and 0.45 eV at 300 K. The two states' parabolas cross 0.38 eV up, which is the classical barrier to capture without light. Any error in HSE06's gap passes into these energies. This capture is at the level (+2/+1), 0.83 eV above the valence-band top and 1.69 eV below the conduction-band bottom. That isn't among the levels above, since the state at a charge of +1 misses being stable by 0.13 eV where it comes nearest. In that state, with one unpaired electron and 85% of the atoms' spin on four Se, it has 4 Se at 2.38 to 2.64 Å, where Ge had 4 Se at 2.36 Å, and lies 0.3 Å off the site.", "The levels on the other sites are only for information, and are from r²SCAN+rVV10's energies in the first supercell, counted from HSE06's valence-band top. On Ge4 it costs 0.20 eV more in mid-gap, and has (+2/0) at 0.39 eV; (0/−1) at 1.61 eV; (−1/−2) at 1.87 eV. On Ge1 it costs 0.26 eV more in mid-gap, and has (+2/+1) at 0.09 eV; (+1/0) at 0.30 eV; (0/−1) at 1.69 eV; (−1/−2) at 1.92 eV.", "HSE06 often makes so wide a gap too narrow, by a few tenths of an eV or, in the widest, by over 2 eV, so levels may lie further from one edge or both than is given, and one just inside the true gap may be missed.", "The remaining notes are on the crystal's structure and ground state.", "The crystal lies 9 meV per atom above another structure of this formula, one from the Materials Project in space group I-42d, whose strongest bonds, judged by their lengths, form a three-dimensional network."]}, "run_times": {"this_property": ["Our DFT code, r²SCAN single point (48 atoms, 8 k-points): 43 s on 4 vCPUs (AMD EPYC 9R45).", "Our DFT code, r²SCAN single point (48 atoms, 36 k-points): 36 s on 16 vCPUs (AMD EPYC).", "Our DFT code, r²SCAN single point with band energies, 4 runs (48 atoms): from 37 s (8 k-points, bands at 10 k-points) to 62 s (8 k-points, bands at 27 k-points) on 16 vCPUs (Intel Xeon), summing to 3.1 min.", "Our DFT code, HSE06 single point with band energies (48 atoms, 4 k-points, bands at 2 k-points): 50 min on 32 vCPUs (AMD EPYC).", "Our DFT code, r²SCAN DFPT Γ-point phonons, permittivity and Born charges with their ground state (48 atoms, 12 k-points, 30-point k-mesh for the density and further k-points of its own for the field's response): 30 min on 16 vCPUs (Intel Xeon).", "pydefect, finite-size charge corrections, 70 runs: 1 to 4 s each on 4 vCPUs, summing to 2.7 min.", "Its runs, timed or not, include those on the perfect crystal, and the semilocal search for the defect's structures."]}}